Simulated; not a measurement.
{"formula": "ZnMnHfS4", "space_group": "Imma", "property": "magnetic ground state among collinear orders", "method": {"name": "r²SCAN", "program": "dft", "known_error": "On metals of V to Ni other than oxides and halides in our tests, it told rightly whether a magnet has a net moment or is an antiferromagnet in 82 of 96, made strong magnets' net moments 14% too large on average, and gave moments to 13 of 22 that have no magnetic order. Its competing phases and elements may have used any of our builds. Put on one zero, their energies agreed within 0.13 meV per atom in nine of ten, but about one magnetic run in fifty ended in another state."}, "notes": ["The moments are spins alone, and a site's is that within a sphere whose radius is about 0.4 of its atom's shortest bond.", "The values with spin–orbit coupling rest on a further run, with no atom moved and the spins started along c. All the others leave it out.", "Plain r²SCAN's moments in the antiferromagnetic metals that we tested were about right where the measured ones are large, but 1 to 2 μB too high where those are about 2 μB or less. Plain r²SCAN also gives moments, small or large, to many metals that have no magnetic order."], "caution": "Some of these results are doubtful; see the notes after them.", "structure": {"cell": {"a": 7.293, "b": 7.392, "c": 10.516}, "sites": [["Zn", "4e", 0, 0.25, 0.6421], ["Mn", "4c", 0.25, 0.25, 0.25], ["Hf", "4a", 0, 0, 0], ["S", "8h", 0, 0.0134, 0.2403], ["S", "8i", 0.2425, 0.25, 0.9998]], "relaxed_in": "r²SCAN", "starting_structure": "a calculated one from the Alexandria database"}, "values": {"magnetic_order": "antiferromagnetic", "kind_of_order_is_decided_in_this_method": true, "net_moment_μB_per_formula_unit": 0.0, "site_moments_μB": {"Mn": [4.28, -4.28]}, "with_spin_orbit": {"sizes_of_spin_moments_μB": {"Mn": 4.28}}, "without_it_on_the_same_k_points": {"sizes_of_spin_moments_μB": {"Mn": 4.28}}, "list_of_orders": [{"order": "the ground state's order (spins opposed in all of the Mn–Mn pairs at 3.65 Å, none at 6.43 Å and 4/5 at 7.39 Å)", "energy_meV_per_magnetic_atom": -21}, {"order": "spins opposed in all of the Mn–Mn pairs at 3.65 Å, half at 6.43 Å and 3/5 at 7.39 Å", "energy_meV_per_magnetic_atom": -14.2}, {"order": "spins opposed in none of the Mn–Mn pairs at 3.65 Å, all at 6.43 Å and 4/5 at 7.39 Å", "energy_meV_per_magnetic_atom": -13.7}, {"order": "spins opposed in half of the Mn–Mn pairs at 3.65 Å, half at 6.43 Å and 3/5 at 7.39 Å", "energy_meV_per_magnetic_atom": -12.3}, {"order": "parallel spins", "energy_meV_per_magnetic_atom": 0}]}, "ground_state": {"method": "r²SCAN", "program": "dft", "energy_above_hull_meV_per_atom": 51}, "notes_on_the_results": {"notes": ["By their coarse meshes of k-points, the list's energies can be several meV off.", "Spins are opposed in all of the Mn–Mn pairs at 3.65 Å. The spins form alternating (100) layers, 3.6 Å apart.", "This is the lowest state found from eight collinear starts. The list's distances and energies, per Mn, are from rougher runs with fewer k-points, on the structure relaxed from parallel spins. With the two compared states relaxed and with the full k-points, this state lies 20 meV per Mn below parallel spins. The list leaves out further states, from −10.7 up.", "The ground state's bands, in r²SCAN, touch or overlap only slightly, and that functional can close a real gap."]}}